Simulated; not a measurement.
{"material": "monolayer BiOCl on Pd(111)", "family": "contacts to monolayer semiconductors", "design": {"channel": "BiOCl", "contact": "Pd", "face": null}, "system": "monolayer BiOCl on Pd(111)", "channel": "BiOCl", "contact": "Pd", "contact_structure": "fcc", "contact_face": "(111)", "method": "One unstrained sheet on a slab of the contact, relaxed in r²SCAN+rVV10 by our DFT code, with 0.1 eV of Gaussian smearing, from a structure that the learned potential PET-MAD had chosen and relaxed. The Fermi level and the electrostatic potential are from r²SCAN+rVV10 single points in our DFT code. The work of separation is from r²SCAN+rVV10 single points on the whole and its two parts, in our DFT code. The free sheet's HSE06 band edges, from our DFT code, with spin–orbit shifts from HSE06 runs with and without the coupling in our DFT code, are placed by the electrostatic potential at the sheet's innermost atoms. The values are the cells' weighted mean. The check against measurements used spin–orbit shifts from r²SCAN+rVV10 in VASP, and wasn't repeated with the shifts that are used here.", "check_against_measurements": {"summary": "Against published spectra of 18 monolayers on clean conductors (such as those of Bruix et al.), hole barriers were 0.20 eV off (root mean square, and 0.64 at worst), and the change from one channel to another 0.13 eV off, while three monolayer transistors' electron barriers (Xing et al. and Liu et al.) were 0.16 to 0.63 eV under the calculated ones. The change from one contact to another is much less sure: in those spectra it was 0.23 eV off, no better than predicting no change (0.20), and in devices, mostly of thicker flakes that were calculated as one sheet, it was 0.34 eV off against 0.42, a gain that rests on one laboratory's series, with only 5 of 14 large calculated changes measured at half their size or more. One more measured contact gave no result, as its relaxation didn't settle. A later comparison, with one spectrum each of MoSSe, WSSe, PtTe₂, phosphorene, arsenene and PbI₂ (such as that of Sakano et al.), was worse: their hole barriers were 0.38 eV off (0.73 for phosphorene), and a change of channel 0.41 eV, against 0.73 for predicting none. Beyond those, only the dichalcogenides of Mo and W, PtSe₂, InSe and GaSe were compared. The other properties, the metallic compounds and most of the other contacts weren't.", "properties": {"electron barrier": {"bar": "missed, with an error of 0.23 eV in a change of contact in spectra, against 0.20 for predicting no change, though it met the bar in devices and, over all the spectra, for a change of channel", "least_change_taken_as_resolved": "0.45 eV"}, "hole barrier": {"bar": "missed, with an error of 0.23 eV in a change of contact in spectra, against 0.20 for predicting no change, though it met the bar in devices and, over all the spectra, for a change of channel", "least_change_taken_as_resolved": "0.45 eV"}}, "failed": {"a barrier's change between two contacts, against spectra": "an error in a change of 0.23 eV, against a bar of 0.40 and 0.20 for predicting no change, though it beat that against devices"}}, "limits": "This is an ideal, clean and static contact to an undoped sheet, unlike a metal that is evaporated straight onto one. The free sheet's edges are moved rigidly, which leaves out the contact's screening of the gap and the mixing of their states. Barriers read from transistors can be far lower. Only pure Fe, Co and Ni have spin, and no charge density wave is looked for, though a contact's free top layer can relax into one. The sheet can shift one thin slab's work function by up to about 0.3 eV.", "caution": "Some of these results are doubtful; see the notes after them.", "definitions": "The electron barrier is the sheet's conduction edge less the Fermi level, and the hole barrier the Fermi level less its valence edge. The spacing is between the two facing planes of atoms. The work of separation parts the two without letting either relax.", "free_sheet": {"structure": "matlockite type", "lattice_A": [3.851, 3.851], "ionisation_energy_eV": 8.152, "electron_affinity_eV": 4.731}, "values": {"electron_barrier_eV": -0.039, "hole_barrier_eV": 3.461, "work_function_of_slab_underside_eV": 5.342, "vacuum_level_change_on_adding_sheet_eV": -0.618, "rigid_work_of_separation_J_per_m2": 0.6, "spacing_between_outer_planes_A": 2.498}, "cells": [{"contact_thickness": "4 planes", "contact_strains": [0.0005, -0.0097], "area_A2": 103.84, "weight": 0.5, "values": {"electron_barrier_eV": -0.017, "hole_barrier_eV": 3.439, "work_function_of_slab_underside_eV": 5.363, "vacuum_level_change_on_adding_sheet_eV": -0.616, "rigid_work_of_separation_J_per_m2": 0.585, "spacing_between_outer_planes_A": 2.516}, "largest_force_eV_per_A": 0.006, "structure_from_learned_potential": {"cell_A": [[3.851, 3.851, 0.0], [-15.406, 11.554, 0.0], [0.0, 0.0, 28.659]], "symbols": ["Bi", "Cl", "Bi", "O", "O", "Cl", "Bi", "Cl", "Bi", "O", "O", "Cl", "Bi", "Cl", "Bi", "O", "O", "Cl", "Bi", "Cl", "Bi", "O", "O", "Cl", "Bi", "Cl", "Bi", "O", "O", "Cl", "Bi", "Cl", "Bi", "O", "O", "Cl", "Bi", "Cl", "Bi", "O", "O", "Cl", "Pd", "Pd", "Pd", "Pd", "Pd", "Pd", "Pd", "Pd", "Pd", "Pd", "Pd", "Pd", "Pd", "Pd", "Pd", "Pd", "Pd", "Pd", "Pd", "Pd", "Pd", "Pd", "Pd", "Pd", "Pd", "Pd", "Pd", "Pd", "Pd", "Pd", "Pd", "Pd", "Pd", "Pd", "Pd", "Pd", "Pd", "Pd", "Pd", "Pd", "Pd", "Pd", "Pd", "Pd", "Pd", "Pd", "Pd", "Pd", "Pd", "Pd", "Pd", "Pd", "Pd", "Pd", "Pd", "Pd", "Pd", "Pd", "Pd", "Pd", "Pd", "Pd", "Pd", "Pd"], "positions_A": [[-15.09, 18.356, 20.271], [-13.158, 20.281, 21.658], [-13.165, 20.279, 17.742], [-15.086, 20.282, 18.991], [-13.161, 18.355, 18.99], [-15.084, 18.375, 16.329], [-11.237, 14.506, 20.269], [-9.306, 16.429, 21.656], [-9.312, 16.432, 17.742], [-11.234, 16.432, 18.987], [-9.308, 14.506, 18.984], [-11.244, 14.535, 16.306], [-11.237, 18.36, 20.27], [-9.305, 20.279, 21.657], [-9.31, 20.285, 17.741], [-11.235, 20.282, 18.99], [-9.308, 18.356, 18.986], [-11.266, 18.36, 16.307], [-7.379, 10.651, 20.271], [-5.457, 12.58, 21.656], [-5.455, 12.578, 17.745], [-7.382, 12.578, 18.988], [-5.456, 10.653, 18.988], [-7.375, 10.635, 16.295], [-7.383, 14.506, 20.27], [-5.456, 16.43, 21.656], [-5.456, 16.429, 17.745], [-7.381, 16.431, 18.985], [-5.454, 14.504, 18.987], [-7.363, 14.491, 16.303], [-3.529, 6.802, 20.27], [-1.606, 8.728, 21.658], [-1.603, 8.727, 17.738], [-3.53, 8.727, 18.988], [-1.606, 6.802, 18.989], [-3.537, 6.784, 16.303], [-3.529, 10.649, 20.27], [-1.606, 12.58, 21.658], [-1.606, 12.576, 17.742], [-3.529, 12.578, 18.989], [-1.604, 10.652, 18.988], [-3.497, 10.643, 16.321], [-0.01, 0.009, 13.838], [1.922, 1.934, 13.809], [-0.718, 2.666, 13.835], [-3.378, 3.382, 13.832], [1.204, 4.587, 13.812], [-1.449, 5.308, 13.816], [-4.097, 6.04, 13.837], [-6.757, 6.761, 13.832], [-9.406, 7.49, 13.808], [-2.173, 7.964, 13.816], [-4.836, 8.69, 13.814], [-7.482, 9.412, 13.826], [-10.128, 10.131, 13.827], [-12.77, 10.856, 13.808], [-8.212, 12.061, 13.813], [-10.845, 12.772, 13.803], [-11.956, 13.881, 11.534], [-13.881, 11.956, 11.534], [-1.123, 1.123, 11.534], [0.08, 5.697, 11.534], [0.802, 3.049, 11.534], [-1.846, 3.771, 11.534], [-4.493, 4.493, 11.534], [-3.29, 9.067, 11.534], [-5.938, 9.789, 11.534], [-2.568, 6.419, 11.534], [-5.216, 7.141, 11.534], [-7.863, 7.863, 11.534], [-10.511, 8.586, 11.534], [-9.308, 13.159, 11.534], [-8.586, 10.511, 11.534], [-11.234, 11.234, 11.534], [-12.357, 12.357, 9.282], [-10.431, 14.282, 9.282], [2.327, 3.45, 9.282], [-0.321, 4.172, 9.282], [0.401, 1.524, 9.282], [-2.247, 2.247, 9.282], [-1.043, 6.82, 9.282], [-3.691, 7.542, 9.282], [-6.339, 8.265, 9.282], [-2.969, 4.895, 9.282], [-5.617, 5.617, 9.282], [-8.265, 6.339, 9.282], [-7.061, 10.912, 9.282], [-9.709, 11.635, 9.282], [-8.987, 8.987, 9.282], [-11.635, 9.709, 9.282], [-12.758, 10.832, 7.0], [-10.832, 12.758, 7.0], [1.926, 1.926, 7.0], [-0.722, 2.648, 7.0], [0.0, 0.0, 7.0], [1.204, 4.574, 7.0], [-1.444, 5.296, 7.0], [-4.092, 6.018, 7.0], [-6.74, 6.74, 7.0], [-3.37, 3.37, 7.0], [-2.166, 7.944, 7.0], [-4.814, 8.666, 7.0], [-7.462, 9.388, 7.0], [-10.11, 10.11, 7.0], [-9.388, 7.462, 7.0], [-8.184, 12.036, 7.0]]}, "structure_after_dft": {"cell_A": [[3.851, 3.851, 0.0], [-15.406, 11.554, 0.0], [0.0, 0.0, 28.659]], "symbols": ["Bi", "Cl", "Bi", "O", "O", "Cl", "Bi", "Cl", "Bi", "O", "O", "Cl", "Bi", "Cl", "Bi", "O", "O", "Cl", "Bi", "Cl", "Bi", "O", "O", "Cl", "Bi", "Cl", "Bi", "O", "O", "Cl", "Bi", "Cl", "Bi", "O", "O", "Cl", "Bi", "Cl", "Bi", "O", "O", "Cl", "Pd", "Pd", "Pd", "Pd", "Pd", "Pd", "Pd", "Pd", "Pd", "Pd", "Pd", "Pd", "Pd", "Pd", "Pd", "Pd", "Pd", "Pd", "Pd", "Pd", "Pd", "Pd", "Pd", "Pd", "Pd", "Pd", "Pd", "Pd", "Pd", "Pd", "Pd", "Pd", "Pd", "Pd", "Pd", "Pd", "Pd", "Pd", "Pd", "Pd", "Pd", "Pd", "Pd", "Pd", "Pd", "Pd", "Pd", "Pd", "Pd", "Pd", "Pd", "Pd", "Pd", "Pd", "Pd", "Pd", "Pd", "Pd", "Pd", "Pd", "Pd", "Pd", "Pd", "Pd"], "positions_A": [[-15.089, 18.351, 20.244], [-13.158, 20.275, 21.63], [-13.167, 20.28, 17.701], [-15.089, 20.278, 18.976], [-13.166, 18.355, 18.969], [-15.077, 18.389, 16.352], [-11.234, 14.5, 20.214], [-9.301, 16.422, 21.601], [-9.319, 16.436, 17.678], [-11.239, 16.43, 18.952], [-9.309, 14.507, 18.936], [-11.25, 14.548, 16.335], [-11.235, 18.355, 20.23], [-9.303, 20.27, 21.616], [-9.315, 20.287, 17.697], [-11.237, 20.282, 18.971], [-9.313, 18.352, 18.955], [-11.282, 18.352, 16.351], [-7.382, 10.65, 20.215], [-5.466, 12.582, 21.602], [-5.453, 12.573, 17.683], [-7.387, 12.573, 18.941], [-5.454, 10.651, 18.953], [-7.381, 10.617, 16.336], [-7.386, 14.504, 20.207], [-5.458, 16.429, 21.594], [-5.455, 16.425, 17.675], [-7.379, 16.431, 18.937], [-5.457, 14.498, 18.939], [-7.371, 14.493, 16.334], [-3.532, 6.8, 20.243], [-1.613, 8.726, 21.63], [-1.603, 8.723, 17.709], [-3.534, 8.722, 18.972], [-1.608, 6.798, 18.979], [-3.553, 6.762, 16.355], [-3.536, 10.649, 20.232], [-1.615, 12.585, 21.618], [-1.601, 12.566, 17.692], [-3.529, 12.572, 18.952], [-1.606, 10.647, 18.969], [-3.483, 10.642, 16.343], [-0.006, -0.001, 13.846], [1.93, 1.92, 13.818], [-0.714, 2.656, 13.836], [-3.376, 3.364, 13.844], [1.21, 4.577, 13.816], [-1.447, 5.293, 13.825], [-4.086, 6.031, 13.839], [-6.753, 6.744, 13.844], [-9.399, 7.479, 13.812], [-2.166, 7.955, 13.82], [-4.83, 8.678, 13.822], [-7.468, 9.401, 13.828], [-10.116, 10.116, 13.833], [-12.764, 10.843, 13.818], [-8.202, 12.054, 13.825], [-10.834, 12.761, 13.81], [-11.956, 13.881, 11.551], [-13.881, 11.956, 11.551], [-1.123, 1.123, 11.551], [0.08, 5.697, 11.551], [0.802, 3.049, 11.551], [-1.846, 3.771, 11.551], [-4.493, 4.493, 11.551], [-3.29, 9.067, 11.551], [-5.938, 9.789, 11.551], [-2.568, 6.419, 11.551], [-5.216, 7.141, 11.551], [-7.863, 7.863, 11.551], [-10.511, 8.586, 11.551], [-9.308, 13.159, 11.551], [-8.586, 10.511, 11.551], [-11.234, 11.234, 11.551], [-12.357, 12.357, 9.3], [-10.431, 14.282, 9.3], [2.327, 3.45, 9.3], [-0.321, 4.172, 9.3], [0.401, 1.524, 9.3], [-2.247, 2.247, 9.3], [-1.043, 6.82, 9.3], [-3.691, 7.542, 9.3], [-6.339, 8.265, 9.3], [-2.969, 4.895, 9.3], [-5.617, 5.617, 9.3], [-8.265, 6.339, 9.3], [-7.061, 10.912, 9.3], [-9.709, 11.635, 9.3], [-8.987, 8.987, 9.3], [-11.635, 9.709, 9.3], [-12.758, 10.832, 7.027], [-10.832, 12.758, 7.027], [1.926, 1.926, 7.027], [-0.722, 2.648, 7.027], [0.0, 0.0, 7.027], [1.204, 4.574, 7.027], [-1.444, 5.296, 7.027], [-4.092, 6.018, 7.027], [-6.74, 6.74, 7.027], [-3.37, 3.37, 7.027], [-2.166, 7.944, 7.027], [-4.814, 8.666, 7.027], [-7.462, 9.388, 7.027], [-10.11, 10.11, 7.027], [-9.388, 7.462, 7.027], [-8.184, 12.036, 7.027]]}}, {"contact_thickness": "5 planes", "contact_strains": [0.0005, -0.0097], "area_A2": 103.84, "weight": 0.5, "values": {"electron_barrier_eV": -0.061, "hole_barrier_eV": 3.482, "work_function_of_slab_underside_eV": 5.322, "vacuum_level_change_on_adding_sheet_eV": -0.619, "rigid_work_of_separation_J_per_m2": 0.615, "spacing_between_outer_planes_A": 2.481}, "largest_force_eV_per_A": 0.007, "structure_from_learned_potential": {"cell_A": [[3.851, 3.851, 0.0], [-15.406, 11.554, 0.0], [0.0, 0.0, 30.928]], "symbols": ["Bi", "Cl", "Bi", "O", "O", "Cl", "Bi", "Cl", "Bi", "O", "O", "Cl", "Bi", "Cl", "Bi", "O", "O", "Cl", "Bi", "Cl", "Bi", "O", "O", "Cl", "Bi", "Cl", "Bi", "O", "O", "Cl", "Bi", "Cl", "Bi", "O", "O", "Cl", "Bi", "Cl", "Bi", "O", "O", "Cl", "Pd", "Pd", "Pd", "Pd", "Pd", "Pd", "Pd", "Pd", "Pd", "Pd", "Pd", "Pd", "Pd", "Pd", "Pd", "Pd", "Pd", "Pd", "Pd", "Pd", "Pd", "Pd", "Pd", "Pd", "Pd", "Pd", "Pd", "Pd", "Pd", "Pd", "Pd", "Pd", "Pd", "Pd", "Pd", "Pd", "Pd", "Pd", "Pd", "Pd", "Pd", "Pd", "Pd", "Pd", "Pd", "Pd", "Pd", "Pd", "Pd", "Pd", "Pd", "Pd", "Pd", "Pd", "Pd", "Pd", "Pd", "Pd", "Pd", "Pd", "Pd", "Pd", "Pd", "Pd", "Pd", "Pd", "Pd", "Pd", "Pd", "Pd", "Pd", "Pd", "Pd", "Pd", "Pd", "Pd", "Pd", "Pd", "Pd", "Pd"], "positions_A": [[-15.09, 18.354, 22.539], [-13.158, 20.279, 23.928], [-13.165, 20.278, 20.011], [-15.086, 20.28, 21.26], [-13.161, 18.354, 21.259], [-15.084, 18.374, 18.599], [-11.237, 14.505, 22.538], [-9.305, 16.427, 23.925], [-9.312, 16.431, 20.011], [-11.234, 16.431, 21.255], [-9.308, 14.504, 21.252], [-11.245, 14.536, 18.575], [-11.237, 18.359, 22.539], [-9.305, 20.277, 23.926], [-9.31, 20.284, 20.01], [-11.235, 20.28, 21.259], [-9.308, 18.354, 21.255], [-11.269, 18.359, 18.576], [-7.379, 10.65, 22.54], [-5.458, 12.579, 23.925], [-5.454, 12.576, 20.014], [-7.382, 12.577, 21.256], [-5.456, 10.651, 21.257], [-7.374, 10.631, 18.564], [-7.383, 14.504, 22.538], [-5.456, 16.429, 23.924], [-5.455, 16.427, 20.013], [-7.381, 16.429, 21.253], [-5.454, 14.502, 21.255], [-7.361, 14.488, 18.572], [-3.529, 6.801, 22.539], [-1.606, 8.726, 23.928], [-1.603, 8.726, 20.007], [-3.53, 8.725, 21.257], [-1.606, 6.8, 21.258], [-3.538, 6.781, 18.572], [-3.528, 10.647, 22.539], [-1.606, 12.579, 23.927], [-1.605, 12.574, 20.011], [-3.529, 12.576, 21.258], [-1.603, 10.651, 21.257], [-3.495, 10.641, 18.591], [-0.01, 0.008, 16.112], [1.922, 1.934, 16.083], [-0.717, 2.665, 16.108], [-3.378, 3.382, 16.105], [1.204, 4.587, 16.086], [-1.449, 5.308, 16.089], [-4.097, 6.041, 16.11], [-6.759, 6.762, 16.106], [-9.407, 7.491, 16.082], [-2.174, 7.964, 16.09], [-4.837, 8.691, 16.087], [-7.483, 9.413, 16.1], [-10.13, 10.132, 16.101], [-12.77, 10.855, 16.081], [-8.213, 12.062, 16.086], [-10.846, 12.772, 16.077], [-11.956, 13.881, 13.804], [-13.881, 11.956, 13.804], [-1.123, 1.123, 13.804], [0.08, 5.697, 13.804], [0.802, 3.049, 13.804], [-1.846, 3.771, 13.804], [-4.493, 4.493, 13.804], [-3.29, 9.067, 13.804], [-5.938, 9.789, 13.804], [-2.568, 6.419, 13.804], [-5.216, 7.141, 13.804], [-7.863, 7.863, 13.804], [-10.511, 8.586, 13.804], [-9.308, 13.159, 13.804], [-8.586, 10.511, 13.804], [-11.234, 11.234, 13.804], [-12.357, 12.357, 11.545], [-10.431, 14.282, 11.545], [2.327, 3.45, 11.545], [-0.321, 4.172, 11.545], [0.401, 1.524, 11.545], [-2.247, 2.247, 11.545], [-1.043, 6.82, 11.545], [-3.691, 7.542, 11.545], [-6.339, 8.265, 11.545], [-2.969, 4.895, 11.545], [-5.617, 5.617, 11.545], [-8.265, 6.339, 11.545], [-7.061, 10.912, 11.545], [-9.709, 11.635, 11.545], [-8.987, 8.987, 11.545], [-11.635, 9.709, 11.545], [-12.758, 10.832, 9.284], [-10.832, 12.758, 9.284], [1.926, 1.926, 9.284], [-0.722, 2.648, 9.284], [0.0, 0.0, 9.284], [1.204, 4.574, 9.284], [-1.444, 5.296, 9.284], [-4.092, 6.018, 9.284], [-6.74, 6.74, 9.284], [-3.37, 3.37, 9.284], [-2.166, 7.944, 9.284], [-4.814, 8.666, 9.284], [-7.462, 9.388, 9.284], [-10.11, 10.11, 9.284], [-9.388, 7.462, 9.284], [-8.184, 12.036, 9.284], [-9.308, 13.159, 7.0], [-11.234, 11.234, 7.0], [-13.881, 11.956, 7.0], [-1.123, 1.123, 7.0], [-11.956, 13.881, 7.0], [0.802, 3.049, 7.0], [-1.846, 3.771, 7.0], [-4.493, 4.493, 7.0], [-3.29, 9.067, 7.0], [0.08, 5.697, 7.0], [-2.568, 6.419, 7.0], [-5.216, 7.141, 7.0], [-7.863, 7.863, 7.0], [-10.511, 8.586, 7.0], [-5.938, 9.789, 7.0], [-8.586, 10.511, 7.0]]}, "structure_after_dft": {"cell_A": [[3.851, 3.851, 0.0], [-15.406, 11.554, 0.0], [0.0, 0.0, 30.928]], "symbols": ["Bi", "Cl", "Bi", "O", "O", "Cl", "Bi", "Cl", "Bi", "O", "O", "Cl", "Bi", "Cl", "Bi", "O", "O", "Cl", "Bi", "Cl", "Bi", "O", "O", "Cl", "Bi", "Cl", "Bi", "O", "O", "Cl", "Bi", "Cl", "Bi", "O", "O", "Cl", "Bi", "Cl", "Bi", "O", "O", "Cl", "Pd", "Pd", "Pd", "Pd", "Pd", "Pd", "Pd", "Pd", "Pd", "Pd", "Pd", "Pd", "Pd", "Pd", "Pd", "Pd", "Pd", "Pd", "Pd", "Pd", "Pd", "Pd", "Pd", "Pd", "Pd", "Pd", "Pd", "Pd", "Pd", "Pd", "Pd", "Pd", "Pd", "Pd", "Pd", "Pd", "Pd", "Pd", "Pd", "Pd", "Pd", "Pd", "Pd", "Pd", "Pd", "Pd", "Pd", "Pd", "Pd", "Pd", "Pd", "Pd", "Pd", "Pd", "Pd", "Pd", "Pd", "Pd", "Pd", "Pd", "Pd", "Pd", "Pd", "Pd", "Pd", "Pd", "Pd", "Pd", "Pd", "Pd", "Pd", "Pd", "Pd", "Pd", "Pd", "Pd", "Pd", "Pd", "Pd", "Pd"], "positions_A": [[-15.089, 18.349, 22.483], [-13.157, 20.273, 23.869], [-13.168, 20.28, 19.939], [-15.089, 20.276, 21.216], [-13.166, 18.353, 21.207], [-15.079, 18.389, 18.594], [-11.233, 14.498, 22.448], [-9.299, 16.419, 23.835], [-9.319, 16.435, 19.914], [-11.239, 16.43, 21.187], [-9.309, 14.506, 21.169], [-11.254, 14.549, 18.573], [-11.235, 18.354, 22.467], [-9.301, 20.266, 23.853], [-9.316, 20.287, 19.934], [-11.237, 20.28, 21.209], [-9.314, 18.35, 21.19], [-11.289, 18.354, 18.585], [-7.381, 10.648, 22.452], [-5.467, 12.582, 23.838], [-5.451, 12.57, 19.919], [-7.387, 12.571, 21.175], [-5.454, 10.649, 21.191], [-7.378, 10.608, 18.571], [-7.385, 14.503, 22.441], [-5.458, 16.428, 23.828], [-5.454, 16.422, 19.91], [-7.378, 16.43, 21.17], [-5.456, 14.496, 21.174], [-7.368, 14.49, 18.57], [-3.531, 6.798, 22.483], [-1.613, 8.725, 23.869], [-1.602, 8.721, 19.949], [-3.534, 8.719, 21.212], [-1.608, 6.796, 21.218], [-3.554, 6.758, 18.59], [-3.536, 10.647, 22.47], [-1.616, 12.584, 23.856], [-1.6, 12.563, 19.93], [-3.529, 12.57, 21.189], [-1.606, 10.645, 21.209], [-3.48, 10.638, 18.585], [-0.006, -0.001, 16.117], [1.929, 1.922, 16.092], [-0.712, 2.659, 16.111], [-3.376, 3.364, 16.114], [1.21, 4.579, 16.091], [-1.449, 5.296, 16.1], [-4.087, 6.034, 16.113], [-6.756, 6.748, 16.114], [-9.403, 7.485, 16.087], [-2.168, 7.96, 16.095], [-4.835, 8.684, 16.096], [-7.471, 9.405, 16.103], [-10.119, 10.12, 16.105], [-12.766, 10.847, 16.092], [-8.207, 12.059, 16.098], [-10.836, 12.763, 16.083], [-11.956, 13.881, 13.826], [-13.881, 11.956, 13.826], [-1.123, 1.123, 13.826], [0.08, 5.697, 13.826], [0.802, 3.049, 13.826], [-1.846, 3.771, 13.826], [-4.493, 4.493, 13.826], [-3.29, 9.067, 13.826], [-5.938, 9.789, 13.826], [-2.568, 6.419, 13.826], [-5.216, 7.141, 13.826], [-7.863, 7.863, 13.826], [-10.511, 8.586, 13.826], [-9.308, 13.159, 13.826], [-8.586, 10.511, 13.826], [-11.234, 11.234, 13.826], [-12.357, 12.357, 11.575], [-10.431, 14.282, 11.575], [2.327, 3.45, 11.575], [-0.321, 4.172, 11.575], [0.401, 1.524, 11.575], [-2.247, 2.247, 11.575], [-1.043, 6.82, 11.575], [-3.691, 7.542, 11.575], [-6.339, 8.265, 11.575], [-2.969, 4.895, 11.575], [-5.617, 5.617, 11.575], [-8.265, 6.339, 11.575], [-7.061, 10.912, 11.575], [-9.709, 11.635, 11.575], [-8.987, 8.987, 11.575], [-11.635, 9.709, 11.575], [-12.758, 10.832, 9.323], [-10.832, 12.758, 9.323], [1.926, 1.926, 9.323], [-0.722, 2.648, 9.323], [0.0, 0.0, 9.323], [1.204, 4.574, 9.323], [-1.444, 5.296, 9.323], [-4.092, 6.018, 9.323], [-6.74, 6.74, 9.323], [-3.37, 3.37, 9.323], [-2.166, 7.944, 9.323], [-4.814, 8.666, 9.323], [-7.462, 9.388, 9.323], [-10.11, 10.11, 9.323], [-9.388, 7.462, 9.323], [-8.184, 12.036, 9.323], [-9.308, 13.159, 7.053], [-11.234, 11.234, 7.053], [-13.881, 11.956, 7.053], [-1.123, 1.123, 7.053], [-11.956, 13.881, 7.053], [0.802, 3.049, 7.053], [-1.846, 3.771, 7.053], [-4.493, 4.493, 7.053], [-3.29, 9.067, 7.053], [0.08, 5.697, 7.053], [-2.568, 6.419, 7.053], [-5.216, 7.141, 7.053], [-7.863, 7.863, 7.053], [-10.511, 8.586, 7.053], [-5.938, 9.789, 7.053], [-8.586, 10.511, 7.053]]}}], "notes_on_the_results": {"notes": ["some of the sheet's atoms lie about a bond's length from the contact's, so mixed states may lie in its gap"]}, "run_times": ["starting structure from the learned potential PET-MAD, 2 runs (106 to 122 atoms): 37 to 55 s each on 16 vCPUs (AMD EPYC).", "r²SCAN+rVV10 relaxation in our DFT code, 2 runs (106 to 122 atoms): 745 to 1,084 s each on 60 vCPUs (Intel Xeon).", "r²SCAN+rVV10 single point in our DFT code, 2 runs (106 to 122 atoms): 174 to 294 s each on 60 vCPUs (Intel Xeon).", "r²SCAN+rVV10 single points on the whole and its two parts in our DFT code, 2 runs (106 to 122 atoms): 258 to 282 s each on 60 vCPUs (Intel Xeon).", "HSE06 run on the free sheet of BiOCl for its spin–orbit shifts, without the coupling, started from r²SCAN, in our DFT code (6 atoms): 737 s on 16 vCPUs (Intel Xeon).", "HSE06 run on the free sheet of BiOCl for its spin–orbit shifts, with the coupling, started from r²SCAN, in our DFT code (6 atoms): 1,462 s on 16 vCPUs (Intel Xeon)."]}